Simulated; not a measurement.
{"formula": "WFeRu2", "space_group": "P4/mmm", "property": "band gap", "method": {"name": "HSE06, without phonons or spin–orbit coupling", "program": "dft", "known_error": "In our tests HSE06 closed several narrow gaps, of up to 0.3 eV, and an optical one of 0.75 eV. A zero can also be false where the real crystal has a lower symmetry."}, "notes": ["The remaining notes are on the crystal's structure and ground state.", "r²SCAN puts the magnetic metals Cr, Fe and Co too low in energy beside many of their compounds, so one that has been made can seem unstable, most of all where that element is among its competing phases.", "r²SCAN can give a metal moments that are too large, or that the real one lacks, and can choose the wrong order."], "caution": "The crystal's structure or ground state is in some doubt; see the notes after the results.", "structure": {"cell": {"a": 3.921, "c": 3.563}, "sites": [["W", "1a", 0, 0, 0], ["Fe", "1c", 0.5, 0.5, 0], ["Ru", "2e", 0, 0.5, 0.5]], "relaxed_in": "r²SCAN", "starting_structure": "a calculated one from the Alexandria database"}, "values": {"band_gap_eV": 0.0}, "ground_state": {"method": "r²SCAN", "program": "dft", "energy_above_hull_meV_per_atom": 104, "band_gap_eV": 0.0, "band_gap_with_spin_orbit_eV": 0.0, "magnetic_order": "antiferromagnetic"}, "notes_on_the_results": {"notes": ["The remaining notes are on the crystal's structure and ground state.", "Against the structure on which the magnetic orders were first compared, the lowest one's relaxation strains the crystal by up to 3.5%."]}, "run_times": {"this_property": ["HSE06 single point with band energies (8 atoms, 128 k-points, bands at 7 k-points, spin-polarised): 44 s on 16 vCPUs (Intel Xeon).", "HSE06 single point (8 atoms, 128 k-points, spin-polarised): 17 s on 16 vCPUs (AMD EPYC).", "Together these used 16 vCPU-minutes."]}}